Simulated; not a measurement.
{"formula": "Ag4RhF7", "space_group": "F-43m", "property": "elastic stiffness", "method": {"name": "r²SCAN, from the stresses under strains of about 1% with the atoms relaxed, at 0 K", "program": "dft", "known_error": "In our tests of r²SCAN on semiconductors and insulators without moments, the bulk modulus was typically 6% from the measured one (167 crystals), and the shear modulus 4%, mostly too high (57)."}, "notes": ["The constants are the independent ones, in Voigt's notation.", "The first three moduli are a polycrystal's, as Hill's means of Reuss's and Voigt's bounds, and they give the sound speeds and the Debye temperature. The hydrostatic bulk modulus is a single crystal's, in the limit of zero pressure. The minimum conductivity is Cahill's estimate of what vibrations alone would carry in the same solid fully disordered, at high temperature, and isn't the crystal's.", "An elastically stable crystal can still have unstable vibrations.", "The remaining notes are on the crystal's structure and ground state.", "r²SCAN puts Cu's and Ag's filled d levels too high, so such a compound's gap is typically 1 to 2 eV too narrow, and can close."], "values": {"bulk_modulus_GPa": 66.2, "shear_modulus_GPa": 3.7, "young_modulus_GPa": 11.0, "poisson_ratio": 0.47, "elastically_stable": true, "elastic_constants_GPa": {"C11": 71.5, "C12": 63.5, "C44": 3.6}, "density_g_per_cm3": 5.02, "hydrostatic_bulk_modulus_GPa": 66.2, "bulk_modulus_bounds_GPa": [66.2, 66.2], "shear_modulus_bounds_GPa": [3.7, 3.8], "universal_anisotropy_index": 0.05, "bulk_over_shear_modulus": 17.7, "young_moduli_along_x_y_z_GPa": [11.8, 11.8, 11.8], "linear_compressibilities_along_x_y_z_per_TPa": [5.04, 5.04, 5.04], "longitudinal_sound_speed_km_per_s": 3.77, "transverse_sound_speed_km_per_s": 0.86, "mean_sound_speed_km_per_s": 0.99, "debye_temperature_K": 111, "minimum_lattice_thermal_conductivity_W_per_m_K": 0.44}, "structure": {"cell": {"a": 9.595}, "sites": [["Ag", "16e", 0.3894, 0.3894, 0.3894], ["Rh", "4a", 0, 0, 0], ["F", "4c", 0.25, 0.25, 0.25], ["F", "24f", 0.2072, 0, 0]], "relaxed_in": "r²SCAN", "starting_structure": "a calculated one, made by putting other elements into a structure from the Materials Project or the Crystallography Open Database and relaxing it with the learned potential PET-OMat"}, "ground_state": {"method": "r²SCAN", "program": "dft", "energy_above_hull_meV_per_atom": 108, "magnetic_order": "none"}, "run_times": {"this_property": ["r²SCAN relaxation in a fixed cell for the elastic constants, 2 runs (12 atoms, 6×6×6 k-mesh): 22 s (5 steps) and 32 s (4 steps) on 16 vCPUs (AMD EPYC).", "r²SCAN relaxation in a fixed cell for the elastic constants (12 atoms, 6×6×6 k-mesh, 1 step): 15 s on 4 vCPUs (AMD EPYC).", "r²SCAN single point for the elastic constants (12 atoms, 6×6×6 k-mesh): 12 s on 4 vCPUs (AMD EPYC).", "Together these used 16 vCPU-minutes."]}}